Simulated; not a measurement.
{"material": "amorphous Si₅₇H₄₃ at 1.706 g/cm³", "nominal_atomic_percent": {"H": 43.0, "Si": 57.0}, "how_its_cells_were_made": "Learned potentials (NEPs) cooled 6 melts of about 144 atoms (starting temperature 2100 to 2400 K) at 4.7 to 75 K/ps, at the stated density. Of several coolings of each, the amorphous one of lowest energy was annealed by the learned potential PET-MAD. The amorphous ones were 6 from NEP89. VASP, in r²SCAN+rVV10 without spin, then relaxed each glass's atoms at 0 K. Springs hindered gas molecules from forming while it was hot. The density is an input. So fast a quench leaves far more dangling bonds than a real film has, and the composition may really crystallise or unmix.", "cell": "Number 2 of 6. One cell's values scatter about the glass's.", "atoms_in_the_cell": {"H": 62, "Si": 82}, "structure": {"method": "A learned potential's quench, last relaxed in r²SCAN+rVV10 by our DFT code.", "cubic_cell_side_angstrom": 13.205, "positions_angstrom": {"H": [[8.81, 2.52, 4.72], [11.71, 9.78, 2.84], [7.64, 0.73, 4.08], [6.13, 10.92, 11.55], [5.86, 5.23, 7.6], [7.89, 4.12, 13.09], [8.83, 6.13, 12.18], [1.57, 0.46, 13.17], [7.21, 13.18, 0.35], [7.07, 11.19, 9.11], [8.14, 1.26, 7.18], [5.67, 0.95, 12.02], [11.3, 5.77, 6.72], [9.09, 11.13, 8.51], [9.63, 4.75, 7.73], [7.53, 3.67, 6.87], [6.95, 7.04, 10.99], [7.6, 2.39, 1.52], [2.61, 11.32, 9.39], [3.71, 12.68, 11.04], [4.31, 1.46, 0.95], [9.64, 4.56, 5.68], [9.96, 1.34, 10.45], [4.15, 9.69, 13.2], [7.78, 6.04, 6.41], [3.75, 5.08, 12.77], [4.15, 9.62, 8.35], [1.37, 12.09, 11.32], [7.21, 8.99, 6.91], [4.41, 0.55, 7.59], [1.94, 8.98, 7.69], [4.93, 8.94, 11.04], [4.5, 13.19, 2.79], [1.9, 12.01, 2.46], [5.78, 4.35, 9.83], [4.83, 11.75, 8.54], [1.8, 8.39, 5.53], [0.02, 11.23, 9.35], [6.98, 0.3, 10.11], [9.6, 6.21, 9.5], [4.35, 7.34, 12.72], [5.6, 3.62, 12.34], [9.05, 12.73, 12.2], [5.43, 2.64, 8.16], [3.31, 6.96, 8.55], [1.51, 9.82, 10.53], [4.04, 6.43, 1.69], [3.9, 4.32, 7.26], [5.42, 7.28, 6.85], [3.43, 11.3, 4.63], [6.45, 8.58, 9.24], [6.0, 1.54, 3.89], [5.81, 5.34, 0.8], [7.72, 2.12, 11.5], [3.17, 2.19, 11.64], [11.25, 0.46, 12.38], [1.53, 10.5, 0.01], [6.64, 13.05, 7.6], [8.9, 7.6, 7.68], [0.84, 2.46, 12.05], [9.88, 7.68, 6.12], [3.88, 12.16, 0.7]], "Si": [[11.26, 8.26, 11.79], [3.72, 5.86, 4.67], [3.02, 2.85, 10.3], [11.72, 1.05, 0.46], [10.46, 3.54, 7.98], [10.72, 3.1, 1.01], [12.26, 5.74, 2.73], [0.23, 7.77, 12.54], [10.95, 0.35, 5.64], [11.35, 3.64, 3.28], [0.9, 8.95, 4.48], [9.34, 11.36, 11.7], [10.34, 8.05, 4.75], [9.38, 7.63, 9.08], [10.53, 0.6, 9.28], [1.68, 2.88, 1.92], [12.47, 2.93, 6.96], [11.59, 4.37, 12.33], [12.68, 6.31, 6.53], [1.96, 4.92, 10.78], [11.52, 8.55, 9.46], [0.81, 12.64, 3.28], [2.42, 12.46, 10.33], [1.11, 5.16, 1.73], [10.73, 7.08, 1.48], [4.87, 4.35, 0.21], [0.58, 11.18, 5.14], [3.99, 8.65, 12.14], [1.92, 8.52, 11.1], [3.97, 10.31, 3.24], [7.45, 8.27, 10.3], [2.24, 8.85, 2.59], [3.08, 2.09, 5.26], [7.36, 10.1, 11.78], [6.6, 10.19, 6.26], [4.94, 2.58, 3.87], [12.5, 7.28, 4.47], [11.99, 10.38, 1.51], [8.96, 7.17, 3.04], [2.14, 6.9, 9.48], [10.27, 6.28, 12.52], [0.82, 9.47, 0.83], [5.27, 2.97, 9.6], [5.82, 4.72, 4.38], [10.25, 9.86, 0.07], [2.87, 4.24, 6.18], [11.84, 11.45, 6.44], [0.57, 5.42, 12.67], [2.84, 6.55, 2.58], [9.33, 3.88, 4.4], [0.13, 4.93, 9.38], [8.08, 12.71, 3.38], [6.81, 4.91, 6.51], [8.14, 10.77, 4.66], [7.93, 9.96, 0.86], [7.83, 5.07, 3.08], [4.77, 12.04, 1.88], [10.39, 10.39, 4.94], [2.68, 11.49, 6.12], [10.09, 11.59, 9.52], [12.02, 12.63, 2.08], [13.14, 7.12, 8.64], [3.28, 9.42, 7.17], [1.81, 1.13, 9.07], [10.35, 12.4, 3.68], [6.52, 1.46, 10.91], [3.03, 0.54, 7.03], [7.53, 9.04, 3.03], [7.09, 12.12, 1.38], [11.69, 3.47, 10.04], [12.01, 10.68, 8.68], [8.37, 3.64, 1.21], [1.26, 1.64, 3.89], [12.68, 1.59, 8.93], [4.4, 7.74, 5.87], [0.83, 4.57, 7.18], [6.2, 11.7, 8.01], [12.35, 2.09, 4.8], [0.74, 1.69, 0.12], [5.55, 9.14, 4.43], [9.61, 1.44, 7.32], [4.03, 2.73, 1.68]]}}, "density": {"method": "It's an input.", "g_per_cm3": 1.71}, "pressure": {"method": "The static pressure at that density, in r²SCAN+rVV10 by our DFT code.", "known_error": "It was within 1.5 GPa of VASP's in 19 films. It depends on the quench, and isn't a prediction of a deposited film's stress.", "gpa": 0.6}, "thermal_conductivity": {"method": "Calculated by the harmonic theory of Allen and Feldman, in r²SCAN+rVV10 without spin, by our plane-wave PAW DFT code. That relaxed the cell's atoms again at its volume, to 0.003 eV/Å, and found its force constants by perturbation theory, at 500 eV and the k-point (¼, ¼, ¼). They were interpolated to 4×4×4 wavevectors. The long-ranged forces of the Born charges are left out in this cell, where the filled and empty levels at that k-point, which may be a defect's, lie within 0.5 eV, and the levels there are smeared by 0.05 eV. A mode's diffusivity sums its couplings to the others by the heat flux, and we gave that sum's delta function a Gaussian's standard deviation of 1.1 meV, which is four spacings of the lower half of the modes. The modes have Bose–Einstein statistics, and the structure is frozen at every temperature. Anharmonicity, the long free paths of sound waves, any electrons' heat and a film's interfaces are left out.", "known_error": "It failed its check, and can read far too low. For 17 films of silicon nitride, silicon and carbon at room temperature, it gave a median 0.7 of the measured value, and 0.4 to 1.0 for eight in ten. It told them apart no better than one constant does. Hydrogenated silicon came out at a third of the measured value, and a bulk diamond-like carbon at under a tenth. Three carbon films read 0.8 to 1.5 at room temperature, and 0.4 to 0.9 at 100 K.", "at_300_k_w_per_m_k": 0.431, "along_x_y_and_z_at_300_k_w_per_m_k": [0.409, 0.462, 0.422], "by_temperature_w_per_m_k": {"100 K": 0.276, "150 K": 0.344, "200 K": 0.386, "250 K": 0.413, "300 K": 0.431, "400 K": 0.452, "500 K": 0.464, "600 K": 0.47}}, "run_times": ["r²SCAN+rVV10 relaxation, perturbation theory and Allen–Feldman sums in our DFT code (144 atoms): 2,038 s on 16 vCPUs (AMD EPYC)."]}